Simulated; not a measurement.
{"material": "amorphous SiO₂/largely crystalline HfO₂ with an oxide layer of 75% Ba and 25% V", "family": "dipole layers between amorphous silica and largely crystalline hafnia", "design": {"dopant": "V", "codopant": "Ba", "share": 75}, "added_cations_1e14_per_cm2": {"Ba": 5.44, "V": 1.81}, "method": "Learned potentials made this structure. NEP89 quenched the two films, and PET-MAD relaxed them, and then, with every mass set to 25 u, melted the middle of the stack at 5000 K, held it at 3200 K for 4.5 ps, cooled it to 1400 K in 9 ps and then to 100 K, and relaxed it. r²SCAN at 500 eV (PAW, Γ point, dipole correction) then relaxed it for up to 12 steps, towards 0.12 eV/Å. Atoms tagged 0 stayed where the potentials put them, and those tagged 2 moved as one body. The undoped stacks' and crystalline oxides' values were calculated beforehand in the DFT code, with the same PAW files. A threshold shift is the vacuum step of a blank, which is the same stack with a layer of HfO₂, less this stack's.", "check_against_measurements": "This method missed its check: for six elements, differences between mean shifts were 0.32 V off, where 0.25 was allowed and predicting no change gives 0.44. That supports a large change's direction, and not its size. The other quantities are unchecked. No measured shift was compared for Ba. No measured shift was compared for V.", "limits": "There is no silicon channel, gate metal or fixed charge, and the layer was put at the interface by hand. The potentials have no explicit long-range electrostatics. PET-MAD's energies favour large dipoles more than r²SCAN's do, so it probably exaggerates differences between layers. The slab's free faces can set its gap. The melt's height is fixed by an assumed volume for each oxide, which the added thickness mostly repeats.", "note": "This is one small glass. Its step scatters from glass to glass by 0.6 to 1.2 V, depending on the layer, so only the mean of many is a prediction. A state's shares are as the DFT code divides it among the atoms, and another division would give other shares.", "zero_of_the_shifts": "The blank only adds HfO₂ to HfO₂, which should shift nothing, yet its vacuum step lies 0.26 ± 0.05 V from that of the stack with no layer, for an unknown cause. So the zero of these shifts is unsure by about that much, and those from the blank were mostly more negative than the measured ones.", "threshold_shift_of_all_cells_V": {"mean": -1.229, "standard_error": 0.091, "cells": 128, "mean_from_the_stack_with_no_layer": -0.965}, "r2SCAN": {"vacuum_step_hafnia_less_silica_eV": -1.917, "slab_gap_eV": 3.225, "highest_filled_state_shares": {"Si": 0.03, "O": 0.94, "Hf": 0.01, "Ba": 0.03, "V": 0.0}, "lowest_empty_state_shares": {"Si": 0.0, "O": 0.29, "Hf": 0.07, "Ba": 0.02, "V": 0.62}, "threshold_shift_V": 0.65, "largest_force_left_eV_per_angstrom": 0.078, "dopants": {"Ba": {"effective_coordination_number": 5.87, "oxygen_bond_angstrom": 2.74, "share_of_its_oxygens_on_Si": 0.47, "share_of_its_oxygens_on_Hf": 0.57}, "V": {"effective_coordination_number": 3.74, "oxygen_bond_angstrom": 1.697, "share_of_its_oxygens_on_Si": 0.25, "share_of_its_oxygens_on_Hf": 0.25}}, "Si_O_Si_bridges": 43, "oxygens_on_one_Si": 10, "O_O_bonds": 0}, "structure_from_the_learned_potentials": {"cell_angstrom": [10.5, 10.5, 30.0], "elements": "Si O Si O O O O O O Si O O Si O O O Si O O O Si O O O Si O O O O O Si O Si Si Si Si Si Si O O O O O Si Si O O O Si O O Si O Si Si O O Si O Si O O O O Si O O O O O Si O O O O Hf O O O O Hf O O Hf O Hf Hf O O O O O Hf O Hf O Hf O Hf Hf Hf O Hf O Hf O Hf O Hf O O Hf O O Hf O Hf O O O O O O Hf Hf Hf Hf O O O O Hf O O O O O O O O O Hf O O O O O Ba O O O Ba O V Ba Ba O O Ba O O Ba V", "tags": "1101011001111011100000001111101011110001110010010010100110011011100100011222211212221212111121121112121222112221121122111211122112222222111122121111111111111111111", "positions_angstrom": [[8.174, 6.848, 14.943], [3.587, 3.917, 16.282], [9.562, 9.841, 6.566], [2.197, 5.244, 11.971], [8.583, 8.67, 5.958], [6.794, 6.711, 15.85], [1.302, 1.73, 12.125], [3.155, 3.699, 8.121], [9.185, 4.072, 5.862], [5.068, 3.169, 11.447], [2.581, 0.58, 9.93], [4.996, 9.601, 12.617], [7.495, 8.011, 9.837], [2.905, 9.26, 7.854], [3.777, 8.846, 10.229], [5.611, 3.302, 9.907], [2.575, 9.525, 9.448], [1.441, 1.63, 7.557], [7.373, 2.01, 6.041], [2.531, 6.176, 7.571], [7.741, 3.559, 6.492], [5.068, 5.57, 7.851], [2.299, 7.861, 5.631], [6.284, 1.317, 8.312], [0.144, 2.414, 13.01], [1.52, 2.962, 9.893], [10.137, 6.006, 11.924], [6.32, 2.521, 12.331], [7.97, 4.498, 11.874], [8.574, 0.166, 7.583], [8.522, 6.018, 11.918], [7.752, 3.458, 8.148], [4.746, 8.538, 11.482], [6.854, 2.582, 9.16], [7.842, 2.913, 11.792], [9.586, 1.401, 15.571], [7.122, 0.737, 7.056], [2.515, 6.272, 5.954], [0.587, 4.054, 7.577], [10.204, 10.48, 16.179], [8.032, 0.923, 15.391], [3.58, 5.709, 9.922], [2.121, 0.061, 5.653], [1.067, 1.28, 5.988], [0.869, 5.488, 12.848], [4.037, 5.784, 5.477], [10.129, 0.573, 5.654], [1.152, 8.884, 9.928], [3.575, 5.255, 8.406], [0.416, 9.106, 7.078], [9.069, 2.227, 12.574], [7.108, 8.424, 6.657], [1.184, 6.489, 14.032], [5.492, 5.781, 6.291], [1.964, 9.177, 6.528], [6.171, 8.256, 10.71], [4.116, 7.148, 12.105], [1.657, 3.068, 8.293], [7.347, 8.009, 8.217], [2.268, 1.869, 10.835], [8.103, 6.647, 10.481], [6.373, 9.893, 6.498], [4.769, 4.642, 12.013], [3.709, 2.321, 11.446], [3.659, 5.725, 11.527], [0.985, 2.749, 5.279], [1.237, 5.369, 5.406], [7.892, 2.212, 10.339], [6.233, 7.219, 6.025], [6.572, 4.59, 5.965], [0.334, 4.105, 5.976], [10.289, 0.718, 10.116], [4.122, 1.813, 21.155], [2.366, 8.092, 22.901], [0.603, 3.158, 24.716], [4.115, 6.978, 23.187], [5.861, 5.572, 22.702], [1.356, 7.897, 16.726], [4.332, 4.253, 20.34], [7.62, 0.352, 24.652], [5.832, 5.997, 20.413], [4.111, 3.162, 24.714], [0.61, 0.35, 24.658], [4.109, 1.727, 23.189], [2.75, 10.169, 16.392], [0.615, 6.975, 23.194], [5.827, 2.584, 20.175], [7.607, 3.161, 24.712], [8.234, 8.047, 18.108], [2.854, 2.706, 18.683], [1.094, 4.293, 20.781], [3.808, 9.419, 21.03], [9.358, 4.311, 24.289], [7.629, 6.844, 21.105], [4.08, 4.343, 18.036], [2.354, 0.315, 22.704], [8.986, 7.91, 19.95], [7.455, 1.67, 21.117], [5.736, 9.724, 20.634], [2.357, 4.31, 24.289], [1.871, 9.51, 20.918], [5.859, 2.843, 22.894], [9.254, 4.405, 20.685], [4.108, 5.602, 24.655], [0.605, 1.725, 23.187], [4.122, 8.41, 24.716], [6.025, 7.656, 17.49], [2.574, 5.667, 18.579], [5.86, 4.312, 24.283], [7.615, 8.411, 24.714], [5.866, 8.095, 22.892], [8.381, 9.669, 16.794], [10.317, 9.49, 20.182], [9.358, 5.571, 22.708], [2.454, 2.77, 20.567], [9.136, 5.694, 15.471], [9.368, 9.563, 24.285], [9.369, 8.093, 22.9], [1.09, 1.243, 20.833], [6.396, 9.499, 16.721], [9.504, 5.866, 19.445], [0.62, 8.408, 24.721], [5.75, 3.054, 18.236], [2.271, 5.946, 20.48], [9.052, 0.667, 20.284], [7.611, 1.727, 23.183], [5.868, 9.56, 24.284], [5.698, 5.739, 18.368], [4.035, 6.727, 21.111], [5.863, 0.318, 22.702], [7.606, 5.604, 24.661], [7.615, 6.978, 23.188], [4.112, 0.352, 24.657], [2.356, 2.839, 22.904], [9.364, 0.318, 22.697], [2.352, 5.567, 22.706], [5.649, 0.661, 19.356], [5.818, 8.001, 19.547], [8.684, 8.406, 15.132], [2.215, 9.419, 18.941], [0.609, 5.6, 24.666], [2.367, 9.561, 24.289], [7.811, 9.494, 20.66], [9.357, 2.845, 22.895], [10.137, 9.671, 12.28], [7.178, 4.285, 20.414], [0.972, 7.394, 21.0], [0.926, 1.197, 17.977], [8.498, 9.219, 10.193], [9.51, 2.71, 19.765], [8.721, 0.398, 18.386], [5.012, 1.144, 16.678], [0.147, 1.498, 14.326], [10.186, 9.711, 10.59], [7.461, 9.93, 13.027], [1.121, 9.067, 14.267], [4.077, 7.87, 17.16], [9.831, 2.694, 16.483], [7.984, 4.358, 17.344], [7.937, 6.777, 13.254], [0.457, 3.962, 13.366], [1.136, 5.187, 16.182], [2.615, 8.773, 17.344]]}, "structure_after_r2SCAN": {"cell_angstrom": [10.5, 10.5, 30.0], "elements": "Si O Si O O O O O O Si O O Si O O O Si O O O Si O O O Si O O O O O Si O Si Si Si Si Si Si O O O O O Si Si O O O Si O O Si O Si Si O O Si O Si O O O O Si O O O O O Si O O O O Hf O O O O Hf O O Hf O Hf Hf O O O O O Hf O Hf O Hf O Hf Hf Hf O Hf O Hf O Hf O Hf O O Hf O O Hf O Hf O O O O O O Hf Hf Hf Hf O O O O Hf O O O O O O O O O Hf O O O O O Ba O O O Ba O V Ba Ba O O Ba O O Ba V", "tags": "1101011001111011100000001111101011110001110010010010100110011011100100011222211212221212111121121112121222112221121122111211122112222222111122121111111111111111111", "positions_angstrom": [[8.33, 6.477, 14.965], [3.788, 3.42, 16.359], [9.562, 9.841, 6.566], [2.198, 5.04, 11.961], [8.583, 8.67, 5.958], [6.978, 6.321, 15.908], [1.306, 1.595, 12.104], [3.155, 3.699, 8.121], [9.185, 4.072, 5.862], [5.077, 3.099, 11.446], [2.549, 0.532, 9.899], [5.141, 9.416, 12.594], [7.472, 7.887, 9.838], [2.905, 9.26, 7.854], [3.707, 8.802, 10.302], [5.635, 3.286, 9.919], [2.551, 9.477, 9.446], [1.441, 1.63, 7.557], [7.373, 2.01, 6.041], [2.531, 6.176, 7.571], [7.741, 3.559, 6.492], [5.068, 5.57, 7.851], [2.299, 7.861, 5.631], [6.284, 1.317, 8.312], [0.123, 2.192, 13.016], [1.51, 2.915, 9.892], [10.184, 5.831, 11.97], [6.316, 2.428, 12.318], [8.017, 4.343, 11.83], [8.574, 0.166, 7.583], [8.572, 5.852, 11.908], [7.752, 3.458, 8.148], [4.738, 8.388, 11.47], [6.867, 2.566, 9.158], [7.846, 2.761, 11.783], [9.694, 1.035, 15.615], [7.122, 0.737, 7.056], [2.515, 6.272, 5.954], [0.587, 4.054, 7.577], [10.374, 10.125, 16.163], [8.141, 0.535, 15.525], [3.579, 5.663, 9.936], [2.121, 0.061, 5.653], [1.067, 1.28, 5.988], [0.894, 5.246, 12.883], [4.037, 5.784, 5.477], [10.129, 0.573, 5.654], [1.111, 8.826, 9.869], [3.575, 5.255, 8.406], [0.416, 9.106, 7.078], [9.041, 2.046, 12.592], [7.108, 8.424, 6.657], [1.272, 6.192, 14.093], [5.492, 5.781, 6.291], [1.964, 9.177, 6.528], [6.068, 7.964, 10.606], [4.022, 7.055, 12.141], [1.657, 3.068, 8.293], [7.347, 8.009, 8.217], [2.264, 1.81, 10.82], [8.165, 6.555, 10.5], [6.373, 9.893, 6.498], [4.769, 4.563, 12.037], [3.715, 2.251, 11.419], [3.633, 5.615, 11.541], [0.985, 2.749, 5.279], [1.237, 5.369, 5.406], [7.902, 2.116, 10.31], [6.233, 7.219, 6.025], [6.572, 4.59, 5.965], [0.334, 4.105, 5.976], [10.223, 0.605, 10.214], [4.429, 1.221, 21.25], [2.664, 7.474, 22.996], [0.901, 2.54, 24.811], [4.413, 6.36, 23.282], [6.159, 4.953, 22.796], [1.546, 7.475, 16.77], [4.55, 3.677, 20.427], [7.917, -0.267, 24.747], [6.118, 5.445, 20.488], [4.409, 2.544, 24.809], [0.908, -0.269, 24.753], [4.407, 1.109, 23.284], [2.938, 9.738, 16.412], [0.913, 6.357, 23.289], [6.111, 2.023, 20.238], [7.905, 2.543, 24.806], [8.507, 7.536, 18.157], [3.147, 2.123, 18.778], [1.393, 3.698, 20.856], [4.078, 8.829, 21.041], [9.655, 3.693, 24.384], [7.926, 6.236, 21.196], [4.306, 3.804, 18.112], [2.651, -0.304, 22.799], [9.232, 7.351, 20.007], [7.726, 1.065, 21.208], [6.02, 9.203, 20.732], [2.655, 3.692, 24.384], [2.144, 8.958, 20.969], [6.157, 2.224, 22.989], [9.519, 3.853, 20.753], [4.406, 4.984, 24.75], [0.903, 1.106, 23.282], [4.419, 7.792, 24.81], [6.234, 7.194, 17.59], [2.819, 5.129, 18.656], [6.158, 3.694, 24.378], [7.913, 7.793, 24.808], [6.164, 7.476, 22.987], [8.624, 9.205, 16.893], [10.584, 8.862, 20.315], [9.656, 4.953, 22.803], [2.757, 2.18, 20.663], [9.283, 5.279, 15.401], [9.666, 8.945, 24.38], [9.666, 7.474, 22.995], [1.367, 0.646, 20.929], [6.646, 9.041, 16.882], [9.742, 5.279, 19.47], [0.918, 7.789, 24.816], [5.991, 2.535, 18.312], [2.584, 5.341, 20.573], [9.372, 0.09, 20.418], [7.908, 1.109, 23.278], [6.166, 8.942, 24.379], [5.914, 5.233, 18.44], [4.344, 6.146, 21.209], [6.16, -0.3, 22.796], [7.904, 4.985, 24.756], [7.913, 6.36, 23.283], [4.41, -0.267, 24.752], [2.654, 2.221, 22.999], [9.662, -0.301, 22.792], [2.649, 4.948, 22.8], [5.946, 0.11, 19.421], [6.133, 7.459, 19.656], [8.904, 8.004, 15.204], [2.412, 9.004, 18.972], [0.907, 4.982, 24.761], [2.664, 8.942, 24.384], [8.09, 8.913, 20.755], [9.655, 2.227, 22.99], [10.202, 9.446, 12.3], [7.436, 3.708, 20.475], [1.297, 6.776, 21.09], [1.129, 0.82, 17.986], [8.412, 9.118, 10.313], [9.791, 2.139, 19.904], [9.087, -0.167, 18.515], [5.248, 0.671, 16.716], [0.134, 1.214, 14.29], [10.152, 9.575, 10.613], [7.592, 9.569, 13.117], [1.247, 8.738, 14.279], [4.286, 7.464, 17.281], [9.997, 2.303, 16.55], [8.167, 3.98, 17.339], [7.995, 6.546, 13.29], [0.462, 3.73, 13.392], [1.342, 4.812, 16.194], [2.807, 8.356, 17.382]]}, "run_times": ["melt and quench of 2 cells with the learned potential PET-MAD, 64 runs (163 atoms): 2,195 to 5,053 s each on 4 vCPUs (AMD EPYC, Intel Xeon).", "r²SCAN relaxation, 128 runs (163 atoms): 127 to 901 s each on 16 vCPUs (AMD EPYC, Intel Xeon).", "HSE06 single point, 4 runs (163 atoms): 440 to 866 s each on 16 vCPUs (AMD EPYC, Intel Xeon)."]}